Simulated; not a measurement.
{"formula": "Ni6AlGe", "space_group": "P4/mmm", "property": "Bader charges", "method": {"name": "r²SCAN, with Bader's analysis of the density", "program": "our DFT code", "known_error": "In our tests on over 100 crystals, our DFT code's and VASP's mean charges of an element differed by 0.01 e in the median, and by about 0.3 e at most, in perchlorates, where our DFT code's match a calculation with all the electrons."}, "notes": ["A Bader charge is not an oxidation state: in a salt it's usually smaller, and in an alloy it also counts how the atoms share the space.", "Our own script averages the atoms' charges, and gives any maximum of the density on a bond between two like atoms of a non-metal or metalloid to those atoms.", "Electrons between the atoms, as in an electride, count as an atom's unless the density has a maximum there."], "caution": "The crystal's structure or ground state is in some doubt; see the notes after the results.", "structure": {"cell": {"a": 4.991, "c": 3.529}, "sites": [["Ni", "2e", 0, 0.5, 0.5], ["Ni", "4j", 0.2496, 0.2496, 0], ["Al", "1b", 0, 0, 0.5], ["Ge", "1d", 0.5, 0.5, 0.5]], "relaxed_in": "r²SCAN", "starting_structure": "a calculated one from the Alexandria database"}, "values": {"mean_charges_e": {"Ni": -0.38, "Al": 2.05, "Ge": 0.23}, "mean_basin_volumes_Å3": {"Ni": 11.8, "Al": 5.0, "Ge": 12.3}}, "ground_state": {"method": "r²SCAN", "program": "our DFT code", "energy_above_hull_meV_per_atom": 2, "magnetic_order": "ferromagnetic"}, "notes_on_the_results": {"notes": ["The remaining notes are on the crystal's structure and ground state.", "DFT often gives a metal weak moments that the real one lacks, so this one's may not be real."]}, "run_times": {"this_property": ["Our DFT code, r²SCAN single point with Bader charges (8 atoms, 980 k-points, spin-polarised): 56 s on 4 vCPUs (AMD EPYC)."]}}